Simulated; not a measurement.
{"formula": "Ca2MnZrO6", "space_group": "P2_1/c", "property": "relaxed structure and formation energy", "method": {"name": "r²SCAN+U (U = 1.7 eV on Mn)", "program": "dft", "known_error": "On oxides and halides with a U in our tests, it missed measured formation enthalpies by 0.03 eV per atom and volumes by 1% on average. Its competing phases and elements may have used any of our builds. Put on one zero, their energies agreed within 0.13 meV per atom in nine of ten, but about one magnetic run in fifty ended in another state."}, "notes": ["A learned potential took the relaxation's first steps, and DFT finished it. No distortion of lower symmetry was looked for, except any that an order of spins or orbitals brings, so the crystal may be unstable against one.", "The hull is built from a list of measured and predicted phases of these elements, in the same method. Most of those were relaxed by a learned potential and then loosely by DFT, which in a few left the potential's cell as it was.", "The energies of the metals with a U, and of O₂, F₂ and Cl₂, each have a shift that is fitted to measured formation enthalpies.", "A label such as O1 counts that element's sites, in the structure's order.", "Our list of phases has no other structure of this formula, so none was compared.", "In our tests on oxides, the gap in r²SCAN with a U missed measured ones by 0.5 eV on average, and was about as often too wide as too narrow.", "r²SCAN+U can choose the wrong magnetic order, or give one to a crystal that really has none."], "caution": "Some of these results are doubtful; see the notes after them.", "structure": {"cell": {"a": 5.425, "b": 5.532, "c": 9.414, "beta": 124.82}, "sites": [["Ca", "4e", 0.2381, 0.0454, 0.749], ["Mn", "2a", 0, 0, 0], ["Zr", "2d", 0.5, 0, 0.5], ["O", "4e", 0.1495, 0.2181, 0.4552], ["O", "4e", 0.2372, 0.6978, 0.4557], ["O", "4e", 0.3231, 0.0241, 0.2384]], "relaxed_in": "r²SCAN+U (U = 1.7 eV on Mn)", "before_relaxation": {"source": "a calculated one from the Alexandria database", "space_group": "P2_1/c", "cell": {"a": 5.489, "b": 5.611, "c": 9.53, "beta": 124.77}, "sites": [["Ca", "4e", 0.2371, 0.0471, 0.7489], ["Mn", "2a", 0, 0, 0], ["Zr", "2d", 0.5, 0, 0.5], ["O", "4e", 0.1467, 0.2164, 0.453], ["O", "4e", 0.2369, 0.6975, 0.4535], ["O", "4e", 0.3278, 0.0269, 0.2389]]}}, "values": {"formation_energy_eV_per_atom": -3.116, "energy_above_hull_meV_per_atom": 3, "band_gap_eV": 2.56, "gap_is_direct": false, "least_direct_gap_eV": 2.58, "density_g_per_cm3": 4.61, "volume_Å3_per_atom": 11.6, "magnetic_order": "antiferromagnetic", "kind_of_order_is_decided_in_this_method": true, "net_moment_μB_per_formula_unit": 0.0, "dimensions_of_bonding": 3, "is_polar": false, "nearest_neighbours_Å": {"Mn–O": 1.91, "Zr–O": 2.07, "Ca–O": 2.35}, "neighbours": {"Ca": "8 O at 2.35 to 2.74 Å [2 more O at 3.14 to 3.19 Å]", "Mn": "6 O at 1.91 Å [MnO₆ octahedron]", "Zr": "6 O (2 at 2.07 and 4 at 2.08 Å) [ZrO₆ octahedron]", "O1": "1 Mn at 1.91 Å, 1 Zr at 2.08 Å (Mn–O–Zr 152°) and 3 Ca (1 at 2.37, 1 at 2.60 and 1 at 2.70 Å)", "O2": "1 Mn at 1.91 Å, 1 Zr at 2.08 Å (Mn–O–Zr 153°) and 3 Ca (1 at 2.37, 1 at 2.59 and 1 at 2.74 Å)", "O3": "1 Mn at 1.91 Å, 1 Zr at 2.07 Å (Mn–O–Zr 152°) and 2 Ca at 2.35 and 2.44 Å"}, "shortest_distances_of_other_pairs_Å": {"Ca–Mn": 3.17, "Ca–Zr": 3.18, "Ca–Ca": 3.79, "Mn–Zr": 3.86}, "lowest_mixture_of_other_formulas": [{"formula": "CaZrO3", "space_group": "Pnma", "share_of_atoms": 0.5, "formation_energy_eV_per_atom": -3.683, "structure_is_from": "the Materials Project"}, {"formula": "Ca2Mn3O8", "space_group": "C2/m", "share_of_atoms": 0.325, "formation_energy_eV_per_atom": -2.432, "structure_is_from": "the Materials Project"}, {"formula": "Ca2MnO4", "space_group": "I4_1/acd", "share_of_atoms": 0.175, "formation_energy_eV_per_atom": -2.784, "structure_is_from": "the Materials Project"}], "energy_above_that_mixture_meV_per_atom": 3}, "notes_on_the_results": {"notes": ["Through its 8 O, Ca shares faces with 1 Mn and 1 Zr, edges with 4 Ca, 2 Mn and 2 Zr, and corners with 6 Ca, 1 Mn and 1 Zr. Through its 6 O, Mn shares faces with 2 Ca, edges with 4 Ca, and corners with 2 Ca and 6 Zr. Through its 6 O, Zr shares faces with 2 Ca, edges with 4 Ca, and corners with 2 Ca and 6 Mn.", "The formation energy is relative to fcc Ca, Mn's fitted energy, ω-Zr (not its usual form) and O₂'s fitted energy.", "In rougher runs, whose k-points may differ, another magnetic order lies only 1.2 meV per Mn above the one that is given, and has a gap in r²SCAN+U that is about 0.3 eV wider.", "Occupations of the d shells' natural orbitals, out of 1 for each spin, with U = 1.7 eV on Mn: Mn, majority 0.99 × 3, 0.47 × 2 and minority 0.32 × 2, 0.13 × 2, 0.12.", "The band gap is indirect, from a point near k = (0.13, 0.06, −0.3) to Γ. At their nearest, the two edges' k-points lie 0.22 Å⁻¹ apart. The least direct gap lies at Γ. Here k is in the reciprocal axes of the conventional cell."]}, "run_times": {"relaxation_and_ground_state": ["The learned potential PET-OMat, first guess at the structure, which DFT may not use (20 atoms): 9 s on 4 vCPUs (Intel Xeon).", "r²SCAN+U single point, 6 runs (20 atoms): from 16 s (36 k-points, light settings) to 28 s (48 k-points, spin-polarised, light settings) on 4 vCPUs (AMD EPYC), summing to 2.2 min.", "r²SCAN+U single point, 9 runs (spin-polarised): from 11 s (20 atoms, 36 k-points, light settings) to 26 s (40 atoms, 24 k-points, light settings) on 16 vCPUs (AMD EPYC), summing to 2.9 min.", "r²SCAN+U relaxation (20 atoms, 36 k-points, spin-polarised, 5 steps): 14 s on 16 vCPUs (AMD EPYC).", "r²SCAN+U single point with band energies, 2 runs (20 atoms, 168 k-points, spin-polarised): 30 s (bands at 67 k-points) and 51 s (bands at 153 k-points) on 16 vCPUs (AMD EPYC).", "Together these used 82 vCPU-minutes."]}}